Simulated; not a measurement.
{"material": "AlN with Gd on 33.3% of the cation sites, as a (0001) film at -3% biaxial strain", "wanted": "its permittivity, stiffness and piezoelectric constants", "series": ["AlN with 16 X on cation sites, in a cell of 48 formula units, as a film at -3% strain: the element X changes", "AlN with n Gd on cation sites, in a cell of 48 formula units, as a film at -3% strain: the number n changes", "AlN with 16 Gd on cation sites, in a cell of 48 formula units, as a film: the strain changes"], "method": "Plane-wave PAW DFT in our DFT code, at 0 K, in a neutral periodic cell of 48 formula units, Al32Gd16N48, with a smooth cutoff centred at 570 eV (510 in HSE06). Structures were searched with the learned potential PET-MAD, and relaxed on the forces of r²SCAN+rVV10. The cations are in one fixed quasi-random arrangement. The film is a bulk cell with no surfaces, whose plane is held at this strain from the same composition's stress-free wurtzite phase (positive is tensile). Its height is free. The 4f shell of Gd is held in the core. Values in r²SCAN, PBEsol and LDA are each relaxed again in that functional, on its own lattice. Gaps are between the last filled and the first empty level on four k-points that include Γ, after a search for lower electronic states, and HSE06's are on the r²SCAN+rVV10 structures. Optical permittivities and Born charges are by perturbation theory, on k-points that our DFT code refines. The ions' harmonic response, the stiffness and the Berry phases are by finite differences on the k-point (¼, ¼, ¼).", "definitions": "Permittivities are relative and at fixed strain, stiffnesses are at fixed field, and piezoelectric constants are the proper ones. All are those of one domain, with no part from moving walls, hopping defects or a change of phase. Axis 3 is c, from a cation to the anion that it bonds along c, and the tensors are averaged about it. d33f = e33/C33 and e31f = e31 − e33·C13/C33 are a clamped film's, kt² = e33²/(e33² + ε₀·ε33·C33), and the sound speed is the longitudinal one at open circuit. Stiffnesses are the slopes of the stress in the strained state, and C13 is that of σ3. The effective polar frequency is that at which one vibration with all the Born charges' strength would give the ions' part of the permittivity. The shifts are means along axis 3, for a field or a strain along it, and linearity is tested only there. Coordinations are Hoppe's effective ones.", "known_errors": ["Mean errors of r²SCAN+rVV10 against measurements at room temperature, with marks that were set beforehand: undoped wurtzites' stiffness, 5% on 15 values (mark 10%); undoped wurtzites' piezoelectric constants, 17% on 6 values (mark 20%); undoped wurtzites' static permittivity, 8% on 5 values (mark 15%); AlScN's stiffness, 5% on 14 values (mark 10%) and 8% on 6 changes with doping (mark 50%); AlScN's piezoelectric constants e, 10% on 11 values (mark 20%) and 22% on 2 changes with doping (mark 50%); AlScN's piezoelectric constants d, 13% on 7 values (mark 30%); d33 in wurtzite alloys other than AlScN, 57% on 4 values (mark 30%), which misses; their gain in d33, 37% on 6 changes with doping (mark 50%); AlN alloys' coupling, 36% on 7 values (mark 30%) and 65% on 2 changes with doping (mark 50%), which misses; AlN alloys' sound speed, 6% on 5 values (mark 7%) and 20% on 3 changes with doping (mark 50%); AlN alloys' static permittivity, 19% on 8 values (mark 20%); wurtzites' optical permittivity, 12% on 11 values (mark 10%) and 37% on 5 changes with doping (mark 50%), which misses.", "For AlN and its alloys alone, the sizes were off by these amounts: static permittivity −35 to +15% (9 values); constants e −13 to +24% (14 values); constants d −22 to +28% (9 values); coupling −4 to +94% (7 values); stiffness −16 to +14% (19 values); optical permittivity −6 to −3% (3 values).", "Most alloys' measured values are films' or resonators', and laboratories differ by up to about half, so that error may not all be the method's. Strained films, GaN's piezoelectric constants and hosts other than AlN, GaN and ZnO weren't checked against measurements.", "Against denser k-meshes, in three alloys, the semilocal permittivities, stiffnesses and e33 moved by 0.2% at most, and the shears' e by under 2%.", "In 8 polar cells VASP, along our DFT code's patterns of shifts, differed on average by 12.6% in the ions' part of ε33, 1.2% in e33 and 0.3% in C33.", "In 12 nitride alloys, the standard deviation between two or three quasi-random arrangements was 0 to 8% in e33, 1 to 12% in d33f and 0 to 5% in ε33."], "phases": {"wurtzite": {"static_permittivity_33": {"r²SCAN+rVV10": 12.5, "r²SCAN": 12.55, "PBEsol": 13.14, "LDA": 12.92}, "static_permittivity_11": {"r²SCAN+rVV10": 11.12, "r²SCAN": 11.04, "PBEsol": 11.67, "LDA": 11.61}, "optical_permittivity_33": {"r²SCAN+rVV10": 5.53, "r²SCAN": 5.49, "PBEsol": 6.05, "LDA": 6.0}, "optical_permittivity_11": {"r²SCAN+rVV10": 5.49, "r²SCAN": 5.45, "PBEsol": 6.02, "LDA": 5.99}, "e33_C_per_m2": {"r²SCAN+rVV10": 1.01, "r²SCAN": 0.96, "PBEsol": 1.08, "LDA": 1.13}, "e31_C_per_m2": {"r²SCAN+rVV10": -0.89, "r²SCAN": -0.85, "PBEsol": -0.87, "LDA": -0.91}, "e15_C_per_m2": {"r²SCAN+rVV10": -0.82, "r²SCAN": -0.78, "PBEsol": -0.8, "LDA": -0.84}, "d33f_pm_per_V": {"r²SCAN+rVV10": 3.51, "r²SCAN": 3.37, "PBEsol": 3.99, "LDA": 3.97}, "e31f_C_per_m2": {"r²SCAN+rVV10": -1.34, "r²SCAN": -1.27, "PBEsol": -1.37, "LDA": -1.44}, "thickness_coupling_kt2_percent": {"r²SCAN+rVV10": 3.1, "r²SCAN": 2.8, "PBEsol": 3.6, "LDA": 3.8}, "C33_GPa": {"r²SCAN+rVV10": 288, "r²SCAN": 285, "PBEsol": 272, "LDA": 286}, "C11_GPa": {"r²SCAN+rVV10": 248, "r²SCAN": 252, "PBEsol": 235, "LDA": 241}, "C12_GPa": {"r²SCAN+rVV10": 133, "r²SCAN": 133, "PBEsol": 128, "LDA": 133}, "C13_GPa": {"r²SCAN+rVV10": 128, "r²SCAN": 125, "PBEsol": 125, "LDA": 132}, "C44_GPa": {"r²SCAN+rVV10": 44, "r²SCAN": 46, "PBEsol": 41, "LDA": 42}, "sound_speed_along_c_km_per_s": {"r²SCAN+rVV10": 7.23, "r²SCAN": 7.2, "PBEsol": 7.04, "LDA": 7.14}, "gap_eV": {"r²SCAN+rVV10": 3.08, "r²SCAN": 3.11, "PBEsol": 2.6, "LDA": 2.67, "HSE06": 3.78}, "lattice_constants_A": {"r²SCAN+rVV10": [3.249, 5.391], "r²SCAN": [3.255, 5.4], "PBEsol": [3.254, 5.383], "LDA": [3.227, 5.34]}, "what_explains_them_in_r²SCAN+rVV10": {"c_over_a": 1.659, "mean_u": 0.3764, "least_and_most_buckling_of_a_column_A": [0.37, 0.9], "volume_per_cation_site_A3": 24.64, "density_g_per_cm3": 5.688, "by_element": {"Al": {"coordination": 3.9, "bond_A": 1.903, "bader_charge_e": 2.48, "born_charge_11_33_e": [2.62, 2.74], "shift_against_N_pm_per_MV_per_cm": 0.26, "shift_against_N_pm_per_percent_of_strain": 0.4}, "Gd": {"coordination": 4.0, "bond_A": 2.241, "bader_charge_e": 1.84, "born_charge_11_33_e": [3.29, 3.34], "shift_against_N_pm_per_MV_per_cm": 0.41, "shift_against_N_pm_per_percent_of_strain": 1.87}, "N": {"coordination": 3.3, "bond_A": 1.944, "bader_charge_e": -2.27, "born_charge_11_33_e": [-2.84, -2.94]}}, "mean_stress_in_the_plane_GPa": -7.8, "effective_polar_frequency_11_33_per_cm": [525, 488], "ions'_part_of_the_permittivity_33": {"linear": 6.97, "between fields of ±1 MV/cm": 6.96}, "with_the_ions_clamped": {"e33_C_per_m2": -0.75, "C33_GPa": 389}, "ions'_part_of_e33_C_per_m2": {"linear": 1.76, "between strains of ±0.5%": 1.76}}, "second_code": {"method": "VASP 6.6.1, in r²SCAN+rVV10 at 600 eV on a shifted 2×2×2 k-mesh, from its own forces, stresses and Berry phases at our DFT code's structure, with the ions free only along our DFT code's patterns of shifts", "ions'_part_of_the_permittivity_33": {"our DFT code": 6.97, "VASP": 6.81}, "e33_C_per_m2": {"our DFT code": 1.01, "VASP": 1.03}, "C33_GPa": {"our DFT code": 288, "VASP": 289}}}}, "changes": {"from": "AlN with Gd on 33.3% of the cation sites, as a (0001) film at 0% biaxial strain", "the wurtzite phase's static permittivity along c": {"r²SCAN+rVV10": -1.27, "r²SCAN": -1.33, "PBEsol": -1.35, "LDA": -1.25, "methods_agree_on_the_sign": "yes"}, "the wurtzite phase's e33, in C/m²": {"r²SCAN+rVV10": -0.8, "r²SCAN": -0.79, "PBEsol": -0.85, "LDA": -0.88, "methods_agree_on_the_sign": "yes"}, "the wurtzite phase's d33 with its plane clamped, in pm/V": {"r²SCAN+rVV10": -4.09, "r²SCAN": -4.01, "PBEsol": -4.8, "LDA": -4.75, "methods_agree_on_the_sign": "yes"}, "the wurtzite phase's thickness coupling kt², in %": {"r²SCAN+rVV10": -7.1, "r²SCAN": -6.7, "PBEsol": -8.1, "LDA": -8.4, "methods_agree_on_the_sign": "yes"}, "the wurtzite phase's C33, in GPa": {"r²SCAN+rVV10": 50, "r²SCAN": 47, "PBEsol": 52, "LDA": 56, "methods_agree_on_the_sign": "yes"}}, "r²SCAN+rVV10_structure_of_the_wurtzite_phase": {"cell_A": [[9.748, 0.0, 0.0], [0.0, 11.256, 0.0], [0.0, 0.0, 10.782]], "fractional_positions": {"Al": "0.9982 0.0167 0.9897; 0.1674 0.2417 0.9981; 0.9972 0.1559 0.2382; 0.9949 0.0149 0.5009; 0.1483 0.2588 0.5023; 0.9917 0.1702 0.7452; 0.1592 0.4122 0.7500; 0.9916 0.6753 0.2733; 0.1598 0.9329 0.2670; 0.9888 0.4989 0.5199; 0.9878 0.6679 0.7451; 0.1538 0.9189 0.7495; 0.3323 0.1718 0.2613; 0.5082 0.4076 0.2535; 0.5209 0.2528 0.4789; 0.3281 0.4912 0.0113; 0.4959 0.7433 0.9908; 0.5195 0.9260 0.2604; 0.5225 0.7505 0.5046; 0.5113 0.9071 0.7342; 0.8272 0.2436 0.9781; 0.6784 0.1572 0.2624; 0.6856 0.9950 0.4957; 0.8363 0.2490 0.5061; 0.6749 0.1579 0.7276; 0.8305 0.4125 0.7391; 0.6475 0.4993 0.9897; 0.8474 0.9221 0.2604; 0.6854 0.5031 0.5082; 0.8337 0.7525 0.5114; 0.6718 0.6685 0.7358; 0.8409 0.9227 0.7381", "Gd": "0.1515 0.4042 0.2533; 0.9843 0.4851 0.9847; 0.1260 0.7608 0.0219; 0.1647 0.7601 0.4954; 0.3368 0.9839 0.0166; 0.5137 0.2547 0.0203; 0.3532 0.0135 0.4852; 0.3282 0.1601 0.7444; 0.5158 0.4064 0.7505; 0.3457 0.6739 0.2318; 0.3447 0.4878 0.4955; 0.3365 0.6756 0.7693; 0.6668 0.9982 0.9973; 0.8200 0.4080 0.2599; 0.8060 0.7546 0.9897; 0.6686 0.6754 0.2575", "N": "0.0032 0.9988 0.1795; 0.1649 0.2186 0.1751; 0.9925 0.1738 0.4276; 0.1365 0.4181 0.4576; 0.9996 0.0104 0.6810; 0.1384 0.2575 0.6791; 0.9991 0.1771 0.9287; 0.1842 0.3995 0.9358; 0.9869 0.5296 0.1896; 0.1490 0.7679 0.2408; 0.9751 0.6540 0.4489; 0.1487 0.9491 0.4356; 0.9960 0.4995 0.7039; 0.1405 0.7585 0.7075; 0.9774 0.6620 0.9150; 0.1469 0.9356 0.9247; 0.3430 0.0033 0.2391; 0.5106 0.2389 0.2295; 0.3267 0.2140 0.4354; 0.5489 0.4127 0.4256; 0.3315 0.9669 0.6929; 0.5196 0.2278 0.6530; 0.3293 0.1666 0.9509; 0.4845 0.4301 0.9498; 0.3469 0.4736 0.1920; 0.5170 0.7937 0.1547; 0.3667 0.6780 0.4414; 0.5411 0.9019 0.4313; 0.3172 0.4903 0.6995; 0.5239 0.7533 0.6744; 0.3251 0.6603 0.9907; 0.5035 0.8869 0.9054; 0.6825 0.0014 0.2135; 0.8319 0.2266 0.1645; 0.6828 0.1605 0.4391; 0.8377 0.4115 0.4701; 0.6742 0.9954 0.6772; 0.8331 0.2475 0.6834; 0.6753 0.1696 0.9022; 0.7892 0.4009 0.9184; 0.6449 0.4949 0.1652; 0.8558 0.7675 0.1986; 0.6800 0.6644 0.4626; 0.8479 0.9158 0.4442; 0.6901 0.5120 0.6795; 0.8333 0.7574 0.6915; 0.6304 0.6488 0.9125; 0.8546 0.9339 0.9140"}}, "run_times": ["one phase's search with PET-MAD, and its r²SCAN+rVV10 relaxations in our DFT code (96 atoms): 196 s on 4 vCPUs (AMD EPYC).", "one phase's search with PET-MAD, and its r²SCAN+rVV10 relaxations in our DFT code (96 atoms): 197 s on 8 vCPUs (AMD EPYC).", "one phase's r²SCAN+rVV10 relaxations in our DFT code as a clamped film, with starts and steps from PET-MAD (96 atoms): 138 s on 8 vCPUs (AMD EPYC).", "r²SCAN+rVV10 relaxations and responses to fields and strains, for 1 phase, in our DFT code (96 atoms): 705 s on 16 vCPUs (AMD EPYC).", "the phases relaxed again in r²SCAN, in our DFT code, with steps from PET-MAD (96 atoms): 90 s on 8 vCPUs (AMD EPYC).", "r²SCAN relaxations and responses to fields and strains, for 1 phase, in our DFT code (96 atoms): 351 s on 16 vCPUs (AMD EPYC).", "the phases relaxed again in PBEsol, in our DFT code, with steps from PET-MAD (96 atoms): 72 s on 8 vCPUs (AMD EPYC).", "PBEsol relaxations and responses to fields and strains, for 1 phase, in our DFT code (96 atoms): 434 s on 16 vCPUs (Intel Xeon).", "the phases relaxed again in LDA, in our DFT code, with steps from PET-MAD (96 atoms): 71 s on 8 vCPUs (AMD EPYC).", "LDA relaxations and responses to fields and strains, for 1 phase, in our DFT code (96 atoms): 263 s on 16 vCPUs (AMD EPYC).", "HSE06 single points in our DFT code, with a search for lower electronic states (96 atoms): 11 s on one H200."]}